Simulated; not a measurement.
{"property": "migration barrier of a dopant or an impurity", "host": "SnO2", "host_structure": "rutile", "guest": "He", "defect": "interstitial He", "charge": 0, "unpaired_electrons": 0, "choice_of_charge": "Only this charge was tried. It needn't be the stable one at a given Fermi level.", "definition": "The highest point of the lowest path that was found on which the guest can travel without end in at least one direction, counted from the defect's lowest form (a form is a relaxed local minimum), at a fixed charge and spin. As for diffusion in equilibrium, the path needn't pass through that form, though a guest that starts there has to get out of it first. The guest may take a host atom's site while that atom stays beside it (within 3.3 Å for the lowest form, unless the path has a lower one, and about 4.7 Å on the way, or 0.3 Å more in the larger cell). It leaves out the energy to form the defect, and any trapping at others.", "method": "Plane-wave PAW DFT in our DFT code, on the host's r²SCAN lattice, with the supercell fixed and all atoms free. Forms were relaxed from many starts and joined by climbing-image elastic bands, in r²SCAN at 420 eV, in 72 sites with one mean-value k-point. The search then went on from its low forms and hops in 270 sites with one mean-value k-point. In all it took 44 relaxations and 18 bands in r²SCAN. r²SCAN's barrier is from single points on the deciding structures, at 520 eV with 2×2×2 k-points. HSE06's adds to each of those the change from r²SCAN to HSE06 in the 72-site cell, where both relaxed the forms and the bands. HSE06 had no search of its own. The barrier has no spin polarisation. Single points at 420 eV, with the searches' k-points, then tested the lowest form and the highest saddle against r²SCAN's triplet and, if that lay under 2.5 eV above, against a start with opposite spins. Warnings about magnetism can come from those. There is no zero-point, thermal, spin–orbit or added dispersion term.", "known_errors": "Against measured barriers of interstitials, r²SCAN missed 13 in covalent semiconductors, mostly silicon, by 0.11 eV on average (at worst 0.75 too low); 5 of H, Li and He in TiO₂, SnO₂ and In₂O₃ by 0.42 eV on average (at worst 1.15 too low); and 10 loosely measured ones, most in nitrides, by 0.43 eV on average (at worst 1.15 too low). HSE06 did about as well. None was of a halogen or in HfO₂, ZrO₂ or Al₂O₃, and a measured barrier can include trapping or be along a harder direction. The search can miss a lower form or path. A second one, with other random starts and twice the effort, moved 3 of 97 barriers by over 0.1 eV. VASP, on the same structures, came within 0.02 eV of 18 r²SCAN barriers of closed-shell defects in hosts with a gap, on average, and 0.11 at worst.", "migration_barrier_eV": {"r2SCAN": 0.12, "HSE06": 0.1}, "r2SCAN_barrier_is_for_travel": "along [0 0 1]", "directions": {"about": "These are r²SCAN's as relaxed, and those by extent count from form A. Directions and planes are in the conventional cell, and stand for their equivalents, which together may span more dimensions than one path does. All but the lowest had a lighter search, and so are upper bounds.", "r2SCAN_barriers_by_extent_of_travel_eV": {"along [0 0 1]": 0.12, "in all three dimensions": 1.4}}, "path": {"about": "Structures and energies here are r²SCAN's as relaxed, before the final single points, and energies count from form A. A letter stands for all of a form's copies by symmetry, and a hop may be taken either way. Up to five of the lowest forms are listed, with those on the path. Other atoms than those named may lie well off their sites.", "forms": {"A": {"r2SCAN_energy_eV": 0.0, "is": "He between the sites. Nearest to the guest are 2 O at 2.02 Å, 4 O at 2.30 to 2.31 Å and 2 Sn at 2.43 Å."}}, "hops": [{"hop": 1, "between": ["A", "A"], "largest_moves": "He by 1.6 Å", "r2SCAN_energies_along_it_eV": [0.0, 0.06, 0.12, 0.06, 0.0], "is_the_highest": true}], "a_sequence_of_hops_that_repeats": [1], "at_the_highest_saddle": "Nearest to the guest are 4 O at 2.07 Å and 4 Sn at 2.55 Å."}, "r2SCAN_as_relaxed_by_sites_in_the_supercell_eV": {"72": 0.13, "270": 0.12, "72, for the larger cell's form and saddle": 0.13}, "structures": {"about": "The cells are the host's r²SCAN ones. The atoms are those within 4.5 Å of the guest, in Å from it, as r²SCAN relaxed them. The saddle needn't lie beside the lowest form.", "space_group": "P4_2/mnm (136)", "conventional_cell_ang": [[4.76, 0.0, 0.0], [0.0, 4.76, 0.0], [0.0, 0.0, 3.2]], "supercell_ang": [[14.28, 0.0, 0.0], [0.0, 14.28, 0.0], [0.0, 0.0, 16.002]], "lowest_form": ["He 0.00 0.00 0.00", "O -1.13 -1.67 0.00", "O 1.13 1.68 0.01", "O 1.43 -0.90 -1.57", "O -1.43 0.90 -1.57", "O 1.43 -0.90 1.58", "O -1.43 0.90 1.58", "Sn 2.43 0.04 0.01", "Sn -2.43 -0.03 0.00", "Sn -0.02 -2.40 -1.59", "Sn 0.02 2.40 -1.59", "Sn -0.02 -2.40 1.60", "Sn 0.02 2.40 1.60", "O 0.93 -3.29 0.00", "O -0.93 3.30 0.00", "O -0.93 -1.46 -3.19", "O 0.93 1.46 -3.19", "O -0.93 -1.46 3.20", "O 0.93 1.46 3.20", "O 3.34 0.91 -1.62", "O -3.34 -0.91 -1.62", "O 3.34 0.91 1.63", "O -3.34 -0.90 1.62", "Sn 2.37 -0.01 -3.19", "Sn -2.37 0.01 -3.19", "Sn 2.37 -0.01 3.20", "Sn -2.37 0.01 3.20", "O 3.84 -1.45 0.00", "O -3.84 1.46 0.00", "O -1.44 -3.88 -1.62", "O 1.44 3.89 -1.62", "O -1.44 -3.88 1.62", "O 1.44 3.89 1.62"], "highest_saddle": ["He 0.00 0.00 0.00", "O -1.05 -1.59 -0.80", "O -1.59 1.05 0.80", "O 1.05 1.59 -0.80", "O 1.59 -1.05 0.80", "Sn -2.42 -0.01 -0.79", "Sn 2.42 0.01 -0.79", "Sn -0.01 2.42 0.79", "Sn 0.01 -2.42 0.79", "O -1.42 0.90 -2.37", "O 1.42 -0.90 -2.37", "O 0.90 1.42 2.37", "O -0.90 -1.42 2.37", "Sn -0.02 -2.39 -2.40", "Sn 0.02 2.39 -2.40", "Sn -2.39 0.02 2.40", "Sn 2.39 -0.02 2.40", "O 0.92 -3.32 -0.81", "O -0.92 3.32 -0.81", "O -3.32 -0.92 0.82", "O 3.32 0.92 0.82", "O -3.32 -0.91 -2.41", "O 3.32 0.91 -2.41", "O 0.91 -3.32 2.41", "O -0.91 3.32 2.41", "O -3.87 1.45 -0.81", "O 3.87 -1.45 -0.81", "O -1.45 -3.87 0.81", "O 1.45 3.87 0.81", "O -0.93 -1.46 -4.00", "O 0.93 1.46 -4.00", "O -1.46 0.93 4.00", "O 1.46 -0.93 4.00"]}, "warnings_in_any_run_including_those_set_aside": {"cutoff_below_recommended": "The cutoff of 420 eV is below the recommended 700 eV.", "lost_moment": "An atom or the cell lost its initial magnetic moment."}, "run_times": ["a first look at one charge, with several r²SCAN relaxations side by side, in our DFT code (73 atoms): 123 s on 16 vCPUs (AMD EPYC).", "a stretch of the search, which is many r²SCAN relaxations and elastic bands, in our DFT code, 2 runs (73 to 271 atoms): 1,021 to 2,641 s each on 16 vCPUs (AMD EPYC).", "r²SCAN single point, in our DFT code, 2 runs (73 atoms): 15 to 17 s each on 16 vCPUs (AMD EPYC).", "r²SCAN single point, at the higher cutoff and on the finer mesh, in our DFT code, 2 runs (271 atoms): 366 to 392 s each on 16 vCPUs (AMD EPYC).", "relaxations in r²SCAN and then in HSE06, in our DFT code (73 atoms): 124 s on 16 vCPUs (AMD EPYC).", "elastic bands in r²SCAN and then in HSE06, with their ends' relaxations, in our DFT code (73 atoms): 279 s on 16 vCPUs (AMD EPYC).", "HSE06 single point, in our DFT code (73 atoms): 114 s on 16 vCPUs (AMD EPYC).", "r²SCAN single points that test a closed shell against spin-polarised states, in our DFT code, 3 runs (73 to 271 atoms): 45 to 736 s each on 16 vCPUs (AMD EPYC)."]}